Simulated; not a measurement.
{"film": "amorphous Si₄O₅N₂", "gas": "HCl", "bond": "Si–N", "reaction": "Si–N + HCl → Si–Cl + H–N", "method": "Plane-wave PAW DFT in VASP 6.6.1, at Γ, in fixed periodic cells with one molecule and no spin. The learned potential PET-MAD, with D3(BJ), proposed paths from each bond's roomiest sides, chose the bonds that DFT repeats, and chose the optimiser's steps. r²SCAN+rVV10 converged every minimum and saddle on its own forces at 400 eV, and relaxed down both sides of each saddle. Vibrations, and the energies that an outcome or a doubt quotes, are also at those settings. The other energies are single points at those structures, at 600 eV and with harder PAW datasets for most non-metals, in r²SCAN+rVV10, r²SCAN, rev-vdW-DF2 and PBE0-D3(BJ), of which the last three may prefer other structures. The top and the products were also tried as a triplet and with opposed spins, in r²SCAN+rVV10.", "cells": "The film is modelled by 6 periodic cells, with no surface, which were chosen from 32 for a low energy, a wide gap and few dangling bonds. First learned NEP potentials quenched them from the melt at a median of about 4 K/ps and a chosen density, with springs against gas molecules, and the learned PET-MAD-S 1.6 annealed those. r²SCAN, in an earlier build of our DFT code, then aged each by keeping whichever of over 100 local disturbances lowered it, and r²SCAN+rVV10 relaxed it to zero stress. This record uses 3 of them, with their atoms relaxed again in VASP.", "atoms_in_a_cell": {"N": 20, "O": 50, "Si": 40}, "check_against_measurements": "These reactions missed our check against the literature, which is thin, and covers only H₂O and H₂ at Si–O, Ge–O, Si–Si and Si–N. With zero-point energies, r²SCAN+rVV10's lowest energies of reaction were 0.5 to 1.6 eV under four measured enthalpies, in silica, a sodium silicate and amorphous silicon, with one sign right. That mean error of 1.1 eV, or 530% of their size, misses both our first mark of 35% and the looser 0.3 eV that replaced it. Looking afterwards, we found each measured value between our lowest and typical ones, so these quickly made cells' most strained bonds are probably weaker than those that such measurements see. Only two of three measured orders were right, as H₂ came out harder to free from silicon than from its nitride. Two barriers met their mark of 25% on average, which says little: H₂'s release from silicon was 36% too high, and SiO₂'s typical barrier for H₂O matched a value that a model only extrapolates from the growth of cracks.", "known_errors": "In 14 such reactions of small molecules, all four functionals put the top too low against CCSD(T), by 0.16 to 0.23 eV on average (12 to 18%). So their agreement doesn't bound the error, and a rate may be 10³ to 10⁴ times too high at 25 °C, though tunnelling would raise the true one. Their energies of reaction were 0.03 to 0.05 eV off (4 to 8%). At 26 bonds in films, none of them a sulphide or selenide, our second DFT code agreed in r²SCAN+rVV10 to about 0.01 eV (1 to 2%). So did a 2×2×2 mesh, but for In₂O₃ and silicon's Si–Si, where it was 0.05 to 0.08 eV higher (3 to 13%). The search can miss the molecule's lowest pose near a bond, which leaves a barrier too low. The rest is by the learned potential. In a cell twice as wide, tops moved by 0.05 eV on average (3%) and products by 0.08 eV (13%), mostly down. The choice of random bonds leaves a typical value unsure by about 0.2 eV (11% of a top, and 27% of an energy of reaction), and a lowest value depends on these cells' few most strained bonds. In eight cases of silicon's compounds with no metal, a search with twice the effort moved no lowest or median top or energy of reaction by over 0.07 eV (7% of their mean size).", "definitions": "The molecule H–Y splits across one of the film's bonds M–X, to give M–Y and X–H. Here M is Si, X is N, and Y is the molecule's Cl. Energies over the free gas include the strain of making room in a cell of fixed volume, which a surface would spare, and which can outweigh the bonds' own energies in a dense film or for a large molecule. The molecule reacts alone, inside the film. A second molecule, a surface, a charge or a radical can lower the barrier greatly. Other reactions, as where H goes to an atom that isn't bonded to M, weren't searched, and may be easier or end lower. These products too may lie lower once they have moved further apart. The top is the path's highest saddle, and the barrier counts from the lowest minimum found before it, which is usually the intact molecule near the bond or bound to M. Its way through the film to that minimum isn't included, and may be the slower step. The potential also proposed other forms of the molecule and of the products near the path's two ends, and the ways between those and the path weren't followed. The energy of reaction is that of the products' lowest form found. Where the film relaxed lower once the gas was taken away, energies count from that. Rates are for one bond, by harmonic transition-state theory, with no tunnelling or back reaction. Only the molecule, M, X and X's own H vibrate, none more softly than 60 cm⁻¹. A prefactor goes with the barrier as given, and so holds the zero-point term. The rate at 1 bar is the rate once there times the chance that a molecule is there, in equilibrium with an ideal gas, and free energies have each gas at 1 bar. The film needn't last at these temperatures.", "search": "The cells have 179 such bonds. The potential searched 24 at random, and 24 more whose tops or products were their cell's lowest in a quicker look at the rest. At the random ones it found a saddle at 13, products that didn't last at 9 and other bonds reacting too or instead at 2. Those counts aren't DFT's. At each bond with a barrier the potential then tried eight more poses of the intact molecule, and any in which the film had moved far or settled was passed over. DFT relaxed the lowest if it looked likely to add at least 0.08 eV and a tenth to the barrier, beyond any lasting change of the film at the path's start. ", "summary_eV": {"the lowest top over the free gas": {"r²SCAN+rVV10": -0.41, "r²SCAN": -0.1, "rev-vdW-DF2": -0.34, "PBE0-D3(BJ)": -0.37, "note": "M and X stay bonded."}, "the barrier at the bond with the lowest top": {"r²SCAN+rVV10": 0.04, "r²SCAN": 0.05, "rev-vdW-DF2": 0.07, "PBE0-D3(BJ)": 0.06, "note": "M and X stay bonded."}, "the lowest energy of reaction": {"r²SCAN+rVV10": -1.66, "r²SCAN": -1.38, "rev-vdW-DF2": -1.21, "PBE0-D3(BJ)": -1.79}, "a typical top over the free gas": {"r²SCAN+rVV10": 1.27, "r²SCAN": 1.6, "rev-vdW-DF2": 1.32, "PBE0-D3(BJ)": 1.29, "note": "It's over 3 bonds. The potential found a path of this reaction's own at only 13 of 24 random bonds. M and X stay bonded at 3 of them. A doubt at one of them: The path's own end is only 0.18 eV under its top, so the way on to the products' lowest form may pass higher."}, "a typical barrier": {"r²SCAN+rVV10": 1.33, "r²SCAN": 1.36, "rev-vdW-DF2": 1.31, "PBE0-D3(BJ)": 1.35, "note": "It's over 3 bonds. The potential found a path of this reaction's own at only 13 of 24 random bonds. M and X stay bonded at 3 of them. A doubt at one of them: The path's own end is only 0.18 eV under its top, so the way on to the products' lowest form may pass higher."}, "a typical energy of reaction": {"r²SCAN+rVV10": 0.85, "r²SCAN": 1.18, "rev-vdW-DF2": 0.9, "PBE0-D3(BJ)": 0.83, "note": "It's over 3 bonds. The potential found a path of this reaction's own at only 13 of 24 random bonds. M and X stay bonded at 3 of them."}}, "methods_agree_on": {"the sign of the lowest energy of reaction": true, "the sign of a typical energy of reaction": true, "the order of the bonds' tops": true, "the order of their energies of reaction": true}, "bonds": [{"cell": 1, "atoms_M_and_X": [77, 7], "chosen_for": "being typical", "outcome": "The path has one saddle. The barrier counts from another minimum of the molecule's, which lies 0.14 eV under the path's start. M and X stay bonded in the products.", "over_the_free_gas_and_the_bare_film_eV": {"before the top": {"r²SCAN+rVV10": -0.48, "r²SCAN": -0.2, "rev-vdW-DF2": -0.44, "PBE0-D3(BJ)": -0.46}, "top": {"r²SCAN+rVV10": 1.35, "r²SCAN": 1.67, "rev-vdW-DF2": 1.45, "PBE0-D3(BJ)": 1.35}, "products": {"r²SCAN+rVV10": 1.12, "r²SCAN": 1.43, "rev-vdW-DF2": 1.22, "PBE0-D3(BJ)": 1.06}}, "barrier_eV": {"r²SCAN+rVV10": 1.83, "r²SCAN": 1.87, "rev-vdW-DF2": 1.89, "PBE0-D3(BJ)": 1.81}, "r²SCAN+rVV10": {"zero-point_energies_to_add_eV": {"before the top": 0.05, "top": 0.04, "products": 0.17}, "top's_imaginary_wavenumber_with_the_rest_of_the_film_held_per_cm": 346, "bare_film": {"M's_neighbours_Å": "O 1.62, O 1.65, N 1.73, N 1.77", "X's_neighbours_Å": "Si 1.73, Si 1.75, Si 1.78", "angles_at_X_from_M_degrees": [107, 129], "distances_Å": {"M–X": 1.73}, "Bader_charges": {"M": 3.18, "X": -2.31}, "gap_at_Γ_eV": {"r²SCAN+rVV10": 4.91, "PBE0-D3(BJ)": 6.73}}, "before the top": {"distances_Å": {"M–X": 1.73, "M–Y": 4.83, "Y–H": 1.3, "X–H": 5.67}, "Bader_charges": {"M": 3.18, "X": -2.31, "Y": -0.37, "H": 0.36}, "Y's_neighbours_Å": "H 1.30", "gap_at_Γ_eV": {"r²SCAN+rVV10": 4.92, "PBE0-D3(BJ)": 6.75}}, "top": {"distances_Å": {"M–X": 1.82, "M–Y": 2.75, "Y–H": 1.76, "X–H": 1.17}, "Bader_charges": {"M": 3.17, "X": -2.14, "Y": -0.66, "H": 0.47}, "gap_at_Γ_eV": {"r²SCAN+rVV10": 4.13, "PBE0-D3(BJ)": 5.87}}, "products": {"distances_Å": {"M–X": 1.89, "M–Y": 2.26, "Y–H": 2.33, "X–H": 1.05}, "Bader_charges": {"M": 3.14, "X": -2.06, "Y": -0.75, "H": 0.49}, "Y's_neighbours_Å": "Si 2.26", "gap_at_Γ_eV": {"r²SCAN+rVV10": 4.42, "PBE0-D3(BJ)": 6.18}}, "atoms_about_M_at_the_top_Å": "Si(M) 0.00 0.00 0.00; O -0.58 0.30 -1.46; O 0.86 1.36 0.37; N -1.09 -0.28 1.36; N(X) 1.27 -1.28 0.24; H(H) 0.41 -2.06 0.12; Cl(Y) -1.09 -2.42 -0.72; Si -1.93 1.21 1.66; Si 2.02 -0.96 1.91; O -2.43 1.71 0.19; Si -0.70 -1.65 2.39; Si 2.22 -2.18 -1.04; N 0.80 -1.04 3.09; N 2.86 0.53 1.88; O -0.20 -3.15 1.87; O 2.35 -3.60 -0.31; N 3.46 -1.88 2.13; O -2.82 -2.41 -2.98; O 0.17 -5.03 -0.28", "rates": {"25 °C": {"log10_prefactor_per_s": 12.2, "log10_rate_once_there_per_s": -18.8, "log10_rate_at_1_bar_per_s": -18.9, "its_range_over_the_methods": [-23.6, -18.6], "free_energy_of_reaction_eV": 1.74}, "400 °C": {"log10_prefactor_per_s": 11.9, "log10_rate_once_there_per_s": -1.8, "log10_rate_at_1_bar_per_s": -5.3, "its_range_over_the_methods": [-7.6, -5.2], "free_energy_of_reaction_eV": 2.34}, "900 °C": {"log10_prefactor_per_s": 11.9, "log10_rate_once_there_per_s": 4.0, "log10_rate_at_1_bar_per_s": -0.7, "its_range_over_the_methods": [-2.1, -0.7], "free_energy_of_reaction_eV": 3.13}}}}, {"cell": 1, "atoms_M_and_X": [79, 9], "chosen_for": "a low top", "outcome": "The path has one saddle. With the rest of the film held, the reacting atoms have no unstable vibration at the top, so their softest stands in for it, and any rate is rougher. M and X stay bonded in the products.", "over_the_free_gas_and_the_bare_film_eV": {"before the top": {"r²SCAN+rVV10": -0.48, "r²SCAN": -0.2, "rev-vdW-DF2": -0.44, "PBE0-D3(BJ)": -0.46}, "top": {"r²SCAN+rVV10": 0.05, "r²SCAN": 0.33, "rev-vdW-DF2": 0.12, "PBE0-D3(BJ)": 0.09}, "products": {"r²SCAN+rVV10": -0.24, "r²SCAN": 0.04, "rev-vdW-DF2": -0.17, "PBE0-D3(BJ)": -0.26}}, "barrier_eV": {"r²SCAN+rVV10": 0.53, "r²SCAN": 0.54, "rev-vdW-DF2": 0.56, "PBE0-D3(BJ)": 0.55}, "r²SCAN+rVV10": {"zero-point_energies_to_add_eV": {"before the top": 0.05, "top": 0.05, "products": 0.16}, "bare_film": {"M's_neighbours_Å": "O 1.64, O 1.66, N 1.75, N 1.75", "X's_neighbours_Å": "Si 1.75, Si 1.76, Si 1.77", "angles_at_X_from_M_degrees": [115, 129], "distances_Å": {"M–X": 1.75}, "Bader_charges": {"M": 3.17, "X": -2.3}, "gap_at_Γ_eV": {"r²SCAN+rVV10": 4.91, "PBE0-D3(BJ)": 6.73}}, "before the top": {"distances_Å": {"M–X": 1.75, "M–Y": 3.56, "Y–H": 1.3, "X–H": 3.79}, "Bader_charges": {"M": 3.17, "X": -2.3, "Y": -0.36, "H": 0.36}, "Y's_neighbours_Å": "H 1.30", "gap_at_Γ_eV": {"r²SCAN+rVV10": 4.92, "PBE0-D3(BJ)": 6.75}}, "top": {"distances_Å": {"M–X": 1.85, "M–Y": 2.92, "Y–H": 1.72, "X–H": 1.16}, "Bader_charges": {"M": 3.15, "X": -2.14, "Y": -0.69, "H": 0.49}, "gap_at_Γ_eV": {"r²SCAN+rVV10": 4.3, "PBE0-D3(BJ)": 6.01}}, "products": {"distances_Å": {"M–X": 1.95, "M–Y": 2.23, "Y–H": 2.15, "X–H": 1.04}, "Bader_charges": {"M": 3.13, "X": -2.02, "Y": -0.74, "H": 0.48}, "Y's_neighbours_Å": "Si 2.23", "gap_at_Γ_eV": {"r²SCAN+rVV10": 4.84, "PBE0-D3(BJ)": 6.67}}, "atoms_about_M_at_the_top_Å": "Si(M) 0.00 0.00 0.00; O -0.96 -0.28 1.29; O 0.51 -1.46 -0.57; N 1.47 0.74 0.64; N(X) -0.40 1.39 -1.15; H(H) -1.31 0.85 -1.60; Si -0.76 -1.53 2.32; Si 2.74 0.79 -0.50; Cl(Y) -2.49 -0.41 -1.48; Si 1.45 1.24 2.30; Si 1.14 -2.75 0.29; N 2.09 0.54 -2.14; Si 0.89 1.73 -2.39; Si -1.18 2.99 -0.70; N -2.53 2.78 0.30; O 1.60 3.15 -1.99; O -0.10 4.10 -0.17; O 0.15 1.80 -3.82; O -1.67 3.44 -2.17", "rates": {"25 °C": {"log10_prefactor_per_s": 12.0, "log10_rate_once_there_per_s": 3.1, "log10_rate_at_1_bar_per_s": 3.0, "its_range_over_the_methods": [-1.2, 3.0], "free_energy_of_reaction_eV": 0.37}, "400 °C": {"log10_prefactor_per_s": 11.8, "log10_rate_once_there_per_s": 7.9, "log10_rate_at_1_bar_per_s": 4.4, "its_range_over_the_methods": [2.3, 4.4], "free_energy_of_reaction_eV": 0.96}, "900 °C": {"log10_prefactor_per_s": 11.7, "log10_rate_once_there_per_s": 9.5, "log10_rate_at_1_bar_per_s": 4.8, "its_range_over_the_methods": [3.6, 4.8], "free_energy_of_reaction_eV": 1.74}}}}, {"cell": 1, "atoms_M_and_X": [105, 18], "chosen_for": "being typical", "outcome": "The path has 2 saddles. The barrier counts from another minimum of the molecule's, which lies 0.16 eV under the path's start. M and X stay bonded in the products.", "over_the_free_gas_and_the_bare_film_eV": {"before the top": {"r²SCAN+rVV10": -0.11, "r²SCAN": 0.2, "rev-vdW-DF2": -0.01, "PBE0-D3(BJ)": -0.12}, "top": {"r²SCAN+rVV10": 1.35, "r²SCAN": 1.68, "rev-vdW-DF2": 1.39, "PBE0-D3(BJ)": 1.37}, "products": {"r²SCAN+rVV10": 1.14, "r²SCAN": 1.46, "rev-vdW-DF2": 1.14, "PBE0-D3(BJ)": 1.09}}, "barrier_eV": {"r²SCAN+rVV10": 1.46, "r²SCAN": 1.48, "rev-vdW-DF2": 1.4, "PBE0-D3(BJ)": 1.49}, "r²SCAN+rVV10": {"zero-point_energies_to_add_eV": {"before the top": 0.05, "top": 0.02, "products": 0.16}, "top's_imaginary_wavenumber_with_the_rest_of_the_film_held_per_cm": 909, "each_step's_start,_saddle_and_end_over_the_path's_start,_at_the_search's_settings,_eV": [[0.0, 1.31, 0.7], [0.7, 1.09, 1.09]], "bare_film": {"M's_neighbours_Å": "O 1.63, N 1.71, N 1.72, N 1.75", "X's_neighbours_Å": "Si 1.71, Si 1.74, Si 1.77", "angles_at_X_from_M_degrees": [113, 119], "distances_Å": {"M–X": 1.71}, "Bader_charges": {"M": 3.13, "X": -2.32}, "gap_at_Γ_eV": {"r²SCAN+rVV10": 4.91, "PBE0-D3(BJ)": 6.73}}, "before the top": {"distances_Å": {"M–X": 1.71, "M–Y": 5.87, "Y–H": 1.36, "X–H": 6.13}, "Bader_charges": {"M": 3.13, "X": -2.32, "Y": -0.5, "H": 0.42}, "Y's_neighbours_Å": "H 1.36", "gap_at_Γ_eV": {"r²SCAN+rVV10": 4.53, "PBE0-D3(BJ)": 6.34}}, "top": {"distances_Å": {"M–X": 1.79, "M–Y": 3.01, "Y–H": 1.76, "X–H": 1.24}, "Bader_charges": {"M": 3.13, "X": -2.16, "Y": -0.66, "H": 0.46}, "gap_at_Γ_eV": {"r²SCAN+rVV10": 3.96, "PBE0-D3(BJ)": 5.69}}, "products": {"distances_Å": {"M–X": 1.85, "M–Y": 2.42, "Y–H": 2.5, "X–H": 1.04}, "Bader_charges": {"M": 3.08, "X": -2.07, "Y": -0.74, "H": 0.5}, "Y's_neighbours_Å": "Si 2.42", "gap_at_Γ_eV": {"r²SCAN+rVV10": 4.01, "PBE0-D3(BJ)": 5.76}}, "atoms_about_M_at_the_top_Å": "Si(M) 0.00 0.00 0.00; O -0.63 1.45 0.30; N 0.52 -0.61 1.49; N 1.59 0.11 -0.66; N(X) -1.28 -0.85 -0.91; H(H) -0.80 -1.92 -0.50; Si 2.16 -0.30 0.95; Si -0.71 2.80 -0.59; Si -2.90 -0.03 -0.55; Cl(Y) 0.61 -2.94 -0.26; Si -0.98 -1.22 -2.67; O -2.94 0.45 0.99; N 0.72 -1.38 -2.90; O -3.06 1.19 -1.62; O -1.67 0.08 -3.42; O -2.81 -2.97 0.47; O -4.10 -1.10 -0.68; N -1.80 -2.70 -3.16; O -1.37 -4.50 -1.12", "rates": {"25 °C": {"log10_prefactor_per_s": 13.1, "log10_rate_once_there_per_s": -11.5, "log10_rate_at_1_bar_per_s": -17.8, "its_range_over_the_methods": [-23.4, -17.8], "free_energy_of_reaction_eV": 1.74}, "400 °C": {"log10_prefactor_per_s": 13.0, "log10_rate_once_there_per_s": 2.1, "log10_rate_at_1_bar_per_s": -5.0, "its_range_over_the_methods": [-7.5, -5.0], "free_energy_of_reaction_eV": 2.34}, "900 °C": {"log10_prefactor_per_s": 12.9, "log10_rate_once_there_per_s": 6.7, "log10_rate_at_1_bar_per_s": -0.5, "its_range_over_the_methods": [-1.9, -0.5], "free_energy_of_reaction_eV": 3.12}}}}, {"cell": 2, "atoms_M_and_X": [85, 2], "chosen_for": "low products", "outcome": "The path has one saddle. The barrier counts from another minimum of the molecule's, which lies 0.08 eV under the path's start.", "over_the_free_gas_and_the_bare_film_eV": {"before the top": {"r²SCAN+rVV10": 1.59, "r²SCAN": 1.93, "rev-vdW-DF2": 1.61, "PBE0-D3(BJ)": 1.55}, "top": {"r²SCAN+rVV10": 1.68, "r²SCAN": 2.01, "rev-vdW-DF2": 1.74, "PBE0-D3(BJ)": 1.62}, "products": {"r²SCAN+rVV10": -1.66, "r²SCAN": -1.38, "rev-vdW-DF2": -1.21, "PBE0-D3(BJ)": -1.79}}, "barrier_eV": {"r²SCAN+rVV10": 0.09, "r²SCAN": 0.08, "rev-vdW-DF2": 0.14, "PBE0-D3(BJ)": 0.07}, "r²SCAN+rVV10": {"zero-point_energies_to_add_eV": {"before the top": 0.09, "top": 0.05, "products": 0.19}, "top's_imaginary_wavenumber_with_the_rest_of_the_film_held_per_cm": 223, "bare_film": {"M's_neighbours_Å": "O 1.61, O 1.63, O 1.64, N 1.84", "X's_neighbours_Å": "Si 1.76, Si 1.84, Si 1.87", "angles_at_X_from_M_degrees": [110, 142], "distances_Å": {"M–X": 1.84}, "Bader_charges": {"M": 3.19, "X": -2.26}, "gap_at_Γ_eV": {"r²SCAN+rVV10": 4.25, "PBE0-D3(BJ)": 6.07}}, "before the top": {"distances_Å": {"M–X": 1.96, "M–Y": 2.44, "Y–H": 1.3, "X–H": 2.89}, "Bader_charges": {"M": 3.17, "X": -2.24, "Y": -0.35, "H": 0.34}, "Y's_neighbours_Å": "H 1.30, Si 2.44", "gap_at_Γ_eV": {"r²SCAN+rVV10": 4.28, "PBE0-D3(BJ)": 6.1}}, "top": {"distances_Å": {"M–X": 2.03, "M–Y": 2.47, "Y–H": 1.3, "X–H": 1.84}, "Bader_charges": {"M": 3.15, "X": -2.21, "Y": -0.38, "H": 0.34}, "gap_at_Γ_eV": {"r²SCAN+rVV10": 4.31, "PBE0-D3(BJ)": 6.12}}, "products": {"distances_Å": {"M–X": 3.62, "M–Y": 2.03, "Y–H": 2.57, "X–H": 1.01}, "Bader_charges": {"M": 3.19, "X": -1.98, "Y": -0.77, "H": 0.44}, "Y's_neighbours_Å": "Si 2.03", "gap_at_Γ_eV": {"r²SCAN+rVV10": 4.55, "PBE0-D3(BJ)": 6.39}}, "atoms_about_M_at_the_top_Å": "Si(M) 0.00 0.00 0.00; O 1.14 0.67 -0.94; O -0.50 1.40 0.69; O 0.69 -0.75 1.28; N(X) -1.70 -0.59 -0.93; Cl(Y) 0.54 -2.04 -1.27; H(H) -0.50 -1.59 -1.90; Si -1.67 1.63 1.74; Si -1.99 0.45 -2.28; O -0.65 0.55 -3.24; O 2.30 -2.61 0.62; Si -2.85 -2.03 -0.90; O -3.07 -2.42 0.68; N -2.94 1.88 -1.92; N -3.21 -0.02 -3.38; N -2.56 -3.23 -2.22; O 2.14 -4.09 -1.53; N 0.10 -3.64 -3.59; Si 1.76 -3.99 -3.10", "rates": {"25 °C": {"log10_prefactor_per_s": 13.4, "log10_rate_once_there_per_s": 11.9, "log10_rate_at_1_bar_per_s": -24.0, "its_range_over_the_methods": [-29.6, -23.0], "free_energy_of_reaction_eV": -1.02}, "400 °C": {"log10_prefactor_per_s": 13.3, "log10_rate_once_there_per_s": 12.6, "log10_rate_at_1_bar_per_s": -7.7, "its_range_over_the_methods": [-10.2, -7.3], "free_energy_of_reaction_eV": -0.41}, "900 °C": {"log10_prefactor_per_s": 13.3, "log10_rate_once_there_per_s": 12.9, "log10_rate_at_1_bar_per_s": -2.0, "its_range_over_the_methods": [-3.5, -1.8], "free_energy_of_reaction_eV": 0.38}}}}, {"cell": 2, "atoms_M_and_X": [107, 11], "chosen_for": "being typical", "outcome": "The path has one saddle. With the rest of the film held, the reacting atoms have no unstable vibration at the top, so their softest stands in for it, and any rate is rougher. The products' lowest form is 0.61 eV under the path's own end. M and X stay bonded in the products.", "over_the_free_gas_and_the_bare_film_eV": {"before the top": {"r²SCAN+rVV10": 0.39, "r²SCAN": 0.74, "rev-vdW-DF2": 0.49, "PBE0-D3(BJ)": 0.39}, "top": {"r²SCAN+rVV10": 1.1, "r²SCAN": 1.45, "rev-vdW-DF2": 1.13, "PBE0-D3(BJ)": 1.15}, "products": {"r²SCAN+rVV10": 0.3, "r²SCAN": 0.66, "rev-vdW-DF2": 0.33, "PBE0-D3(BJ)": 0.33}}, "barrier_eV": {"r²SCAN+rVV10": 0.71, "r²SCAN": 0.71, "rev-vdW-DF2": 0.65, "PBE0-D3(BJ)": 0.76}, "r²SCAN+rVV10": {"zero-point_energies_to_add_eV": {"before the top": 0.07, "top": 0.04, "products": 0.17}, "bare_film": {"M's_neighbours_Å": "O 1.61, O 1.63, N 1.68, N 1.73", "X's_neighbours_Å": "Si 1.72, Si 1.73, Si 1.75", "angles_at_X_from_M_degrees": [123, 125], "distances_Å": {"M–X": 1.73}, "Bader_charges": {"M": 3.19, "X": -2.32}, "gap_at_Γ_eV": {"r²SCAN+rVV10": 4.25, "PBE0-D3(BJ)": 6.07}}, "before the top": {"distances_Å": {"M–X": 1.75, "M–Y": 2.97, "Y–H": 1.3, "X–H": 2.88}, "Bader_charges": {"M": 3.19, "X": -2.32, "Y": -0.39, "H": 0.38}, "Y's_neighbours_Å": "H 1.30", "gap_at_Γ_eV": {"r²SCAN+rVV10": 4.36, "PBE0-D3(BJ)": 6.18}}, "top": {"distances_Å": {"M–X": 1.9, "M–Y": 2.62, "Y–H": 1.61, "X–H": 1.19}, "Bader_charges": {"M": 3.16, "X": -2.16, "Y": -0.63, "H": 0.47}, "gap_at_Γ_eV": {"r²SCAN+rVV10": 4.2, "PBE0-D3(BJ)": 6.01}}, "products": {"distances_Å": {"M–X": 2.08, "M–Y": 2.13, "Y–H": 3.68, "X–H": 1.03}, "Bader_charges": {"M": 3.14, "X": -1.98, "Y": -0.74, "H": 0.43}, "Y's_neighbours_Å": "Si 2.13", "gap_at_Γ_eV": {"r²SCAN+rVV10": 4.24, "PBE0-D3(BJ)": 6.06}}, "atoms_about_M_at_the_top_Å": "Si(M) 0.00 0.00 0.00; O 1.43 -0.77 -0.07; O -0.92 -1.29 0.42; N -0.04 1.00 1.34; N(X) 0.19 1.20 -1.46; H(H) -0.99 1.13 -1.56; Cl(Y) -2.37 0.78 -0.79; Si -1.02 -1.90 1.92; Si 0.16 2.98 -1.22; Si 0.69 0.75 -3.08; O -0.60 3.35 0.15; O 1.42 -0.66 -3.13; O -0.68 0.62 -3.91; O 1.63 3.57 -1.25; O -4.09 0.58 1.48; O -0.58 3.60 -2.55; O 1.60 1.90 -3.70; O -5.24 0.30 -0.97", "rates": {"25 °C": {"log10_prefactor_per_s": 13.0, "log10_rate_once_there_per_s": 0.9, "log10_rate_at_1_bar_per_s": -14.2, "its_range_over_the_methods": [-20.2, -14.2], "free_energy_of_reaction_eV": 0.92}, "400 °C": {"log10_prefactor_per_s": 12.6, "log10_rate_once_there_per_s": 7.3, "log10_rate_at_1_bar_per_s": -3.7, "its_range_over_the_methods": [-6.3, -3.7], "free_energy_of_reaction_eV": 1.52}, "900 °C": {"log10_prefactor_per_s": 12.5, "log10_rate_once_there_per_s": 9.5, "log10_rate_at_1_bar_per_s": 0.0, "its_range_over_the_methods": [-1.5, 0.0], "free_energy_of_reaction_eV": 2.31}}}, "doubts": ["Some of these results are doubtful; see the notes after them."], "notes_on_the_results": {"doubts": ["The path's own end is only 0.18 eV under its top, so the way on to the products' lowest form may pass higher."]}}, {"cell": 3, "atoms_M_and_X": [77, 19], "chosen_for": "being typical", "no_result": "r²SCAN+rVV10 gave no result here. The products fell back."}, {"cell": 3, "atoms_M_and_X": [81, 18], "chosen_for": "a low top", "outcome": "The path has one saddle. The barrier counts from another minimum of the molecule's, which lies 0.05 eV under the path's start. With the final settings and zero-point energies next to no barrier is left, so it has no rate. The products' lowest form is 0.07 eV under the path's own end. M and X stay bonded in the products.", "over_the_free_gas_and_the_bare_film_eV": {"before the top": {"r²SCAN+rVV10": -0.45, "r²SCAN": -0.15, "rev-vdW-DF2": -0.4, "PBE0-D3(BJ)": -0.43}, "top": {"r²SCAN+rVV10": -0.41, "r²SCAN": -0.1, "rev-vdW-DF2": -0.34, "PBE0-D3(BJ)": -0.37}, "products": {"r²SCAN+rVV10": -0.95, "r²SCAN": -0.63, "rev-vdW-DF2": -0.88, "PBE0-D3(BJ)": -1.0}}, "barrier_eV": {"r²SCAN+rVV10": 0.04, "r²SCAN": 0.05, "rev-vdW-DF2": 0.07, "PBE0-D3(BJ)": 0.06}, "r²SCAN+rVV10": {"zero-point_energies_to_add_eV": {"before the top": 0.05, "top": 0.02, "products": 0.17}, "top's_imaginary_wavenumber_with_the_rest_of_the_film_held_per_cm": 155, "bare_film": {"M's_neighbours_Å": "N 1.62, N 1.70, N 1.79, N 1.82", "X's_neighbours_Å": "Si 1.62, Si 1.62", "angles_at_X_from_M_degrees": [142], "distances_Å": {"M–X": 1.62}, "Bader_charges": {"M": 3.09, "X": -2.23}, "gap_at_Γ_eV": {"r²SCAN+rVV10": 3.99, "PBE0-D3(BJ)": 5.8}}, "before the top": {"distances_Å": {"M–X": 1.62, "M–Y": 4.16, "Y–H": 1.3, "X–H": 4.82}, "Bader_charges": {"M": 3.09, "X": -2.23, "Y": -0.38, "H": 0.37}, "Y's_neighbours_Å": "H 1.30", "gap_at_Γ_eV": {"r²SCAN+rVV10": 3.99, "PBE0-D3(BJ)": 5.81}}, "top": {"distances_Å": {"M–X": 1.65, "M–Y": 3.18, "Y–H": 1.43, "X–H": 1.54}, "Bader_charges": {"M": 3.1, "X": -2.16, "Y": -0.53, "H": 0.41}, "gap_at_Γ_eV": {"r²SCAN+rVV10": 4.49, "PBE0-D3(BJ)": 6.26}}, "products": {"distances_Å": {"M–X": 1.81, "M–Y": 2.12, "Y–H": 3.76, "X–H": 1.02}, "Bader_charges": {"M": 3.07, "X": -1.96, "Y": -0.75, "H": 0.44}, "Y's_neighbours_Å": "Si 2.12", "gap_at_Γ_eV": {"r²SCAN+rVV10": 4.57, "PBE0-D3(BJ)": 6.41}}, "atoms_about_M_at_the_top_Å": "Si(M) 0.00 0.00 0.00; N(X) -0.56 -0.95 1.23; N -1.25 1.02 -0.50; N 0.85 -0.97 -1.22; N 1.49 1.00 0.19; H(H) -0.63 0.25 2.18; Si 2.32 -0.23 -0.60; Si -2.77 0.33 -0.22; Si -0.79 2.33 -1.46; Si 1.26 -2.51 -0.66; Si -0.81 -2.57 1.46; Cl(Y) -0.53 1.57 2.72; N 0.53 -3.40 0.57; O -3.27 -0.11 1.24; N -1.41 -2.70 3.13; O -2.50 -0.33 3.80; Si -1.49 -1.51 4.33; O 0.00 -1.00 4.81", "rates": {"25 °C": {"free_energy_of_reaction_eV": -0.33}, "400 °C": {"free_energy_of_reaction_eV": 0.27}, "900 °C": {"free_energy_of_reaction_eV": 1.06}}}}], "run_times": ["r²SCAN+rVV10 relaxation of the film alone, in VASP, 3 runs (110 atoms): 214 to 222 s each on 16 vCPUs (AMD EPYC).", "a search for the reaction's paths with the learned potential PET-MAD and D3(BJ), 3 runs (112 atoms): 5,374 to 7,739 s each on 8 vCPUs (AMD EPYC).", "r²SCAN+rVV10 search for the saddle and its two sides, in VASP, with the learned potential PET-MAD choosing the steps, 7 runs (112 atoms): 1,039 to 4,192 s each on 16 vCPUs (AMD EPYC, Intel Xeon).", "r²SCAN+rVV10 relaxation of the products, in VASP, with the learned potential PET-MAD choosing the steps, 7 runs (112 atoms): 177 to 298 s each on 16 vCPUs (AMD EPYC, Intel Xeon).", "r²SCAN+rVV10 relaxation of the film once the gas is taken out, in VASP, with the learned potential PET-MAD choosing the steps, 6 runs (110 atoms): 199 to 344 s each on 16 vCPUs (AMD EPYC, Intel Xeon).", "a search for the molecule's other poses with the learned potential PET-MAD and D3(BJ), 6 runs (112 atoms): 58 to 125 s each on 4 vCPUs (AMD EPYC, Intel Xeon).", "single points in r²SCAN+rVV10, then rev-vdW-DF2, then r²SCAN, then PBE0-D3(BJ), in VASP, 22 runs (2 to 112 atoms): 176 to 2,869 s each on 16 vCPUs (AMD EPYC, Intel Xeon).", "r²SCAN+rVV10 vibrations of the reacting atoms, by finite differences, in VASP, 24 runs (110 to 112 atoms): 477 to 1,839 s each on 16 vCPUs (AMD EPYC, Intel Xeon).", "r²SCAN+rVV10 single points with no spin, opposed spins and as a triplet, in VASP, 12 runs (112 atoms): 394 to 1,513 s each on 16 vCPUs (AMD EPYC, Intel Xeon).", "r²SCAN+rVV10 relaxation of the intact molecule, in VASP, with the learned potential PET-MAD choosing the steps (112 atoms): 88 s on 16 vCPUs (AMD EPYC).", "r²SCAN+rVV10 relaxation and vibrations of the free gas, in VASP (2 atoms): 303 s on 16 vCPUs (Intel Xeon)."]}